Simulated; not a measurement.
{"formula": "RuAs2", "space_group": "Pnnm", "property": "an insulator's quasiparticle gap, as photoemission measures it", "method": {"name": "G₀W₀, starting from the crystal as relaxed in r²SCAN", "program": "dft", "settings": {"start": "PBE"}, "as_run": ["G₀W₀ from PBE, by the DFT code, on the structure that r²SCAN relaxed in the DFT code, with the screening's full dependence on frequency and without spin–orbit coupling or phonons."], "by_quantity": ["band gap, least direct gap: G₀W₀ from PBE"], "in_general": "One step of many-body perturbation theory corrects a starting functional's band edges for screened exchange and correlation. Excitons, phonons and spin–orbit coupling, which usually lower absorption edges, are left out. Started from r²SCAN it averaged 0.1 eV above 24 simple solids' measured gaps, and started from HSE06 0.3, scattering by 0.2. From r²SCAN, shallow filled d levels left gaps too narrow, by 1.4 eV in CuCl and 0.5 in ZnO, probably partly because our basis is incomplete. The DFT code calculates the quasiparticle levels. Our own scripts extrapolate them in plane waves and k-points, interpolate the corrections onto the crystal's denser bands, and for heavy atoms may estimate spin–orbit coupling from its effect in r²SCAN.", "caveats": ["One step of GW depends on its start. From PBE it usually leaves gaps too narrow, most with shallow filled d levels, or where it more than doubles PBE's gap."]}, "notes": ["G₀W₀ from PBE, by the DFT code, on the structure that r²SCAN relaxed in the DFT code, with the screening's full dependence on frequency and without spin–orbit coupling or phonons."], "caution": "Some of these results are doubtful; see the notes after them.", "structure": {"cell": {"a": 5.435, "b": 6.202, "c": 3.001}, "sites": [["Ru", "2a", 0, 0, 0], ["As", "4g", 0.1708, 0.3668, 0]], "relaxed_in": "r²SCAN", "starting_structure": "a measured one from the Crystallography Open Database"}, "values": {"band_gap_by_G₀W₀_from_PBE_in_eV": 0.78, "least_direct_gap_by_G₀W₀_from_PBE_in_eV": 1.04, "excess_of_the_least_direct_gap_over_the_band_gap_by_G₀W₀_from_PBE_in_eV": 0.25}, "notes_on_the_results": {"notes": ["Band gap by G₀W₀: 0.78 eV, indirect, from a point near k = (0.02, 0.47, 0.17) to a point near k = (0, 0, 0.23). The least direct gap is 1.04 eV, at a point near k = (0, 0.25, 0.25). In r²SCAN the valence-band top is at a point near k = (0.5, 0.5, 0.16), where G₀W₀'s band is too near its own top to tell which is higher. Here k is in the reciprocal axes of the conventional cell.", "In PBE, G₀W₀'s two edge states lie 0.52 eV apart. With bare exact exchange in place of PBE's exchange and correlation they would lie 5.3 eV apart, so screening takes back 4.6 eV. The quasiparticles' weights Z are 0.75 at the top and 0.74 at the bottom.", "Convergence: 128 k-points, with the screening and the empty bands cut off at 100 eV, give an unconverged 0.82 eV. Extrapolating the mesh, from 64 and 128 points, changes that by 0.00 eV. Extrapolating the basis, by runs with harder PAW files and cutoffs of up to 400 eV on a coarser mesh, and by a remainder that is fitted to higher cutoffs in small cells, changes it by −0.04 eV. An edge lies between the mesh's points, where the correction is interpolated. The numerical error is about ±0.09 eV, mostly from interpolating between the mesh's k-points.", "Spin–orbit coupling changes r²SCAN's gap by under 0.02 eV."], "on_the_method": {"caveats": ["An edge lies between the mesh's points, where the correction is interpolated. The numerical error is about ±0.09 eV, mostly from interpolating between the mesh's k-points."], "uncertainty_of_the_calculation": {"band gap": "0.09 eV"}}}, "run_times": {"this_calculation": ["G₀W₀@PBE quasiparticle energies with their ground state, 5 runs (6 atoms): from 13 s (4 k-points, 276 bands, 100 eV screening cutoff) to 7.9 min (4 k-points, 1,884 bands, 400 eV screening cutoff) on 4 vCPUs (AMD EPYC), summing to 17 min.", "G₀W₀@PBE quasiparticle energies with their ground state (6 atoms, 128 k-points, 276 bands, 100 eV screening cutoff): 4.5 min on 16 vCPUs (AMD EPYC).", "r²SCAN single point with band energies, 2 runs (6 atoms, 224 k-points): 4 s (bands at 5 k-points) and 5 s (bands at 34 k-points) on 4 vCPUs (AMD EPYC).", "r²SCAN+SOC single point with band energies (6 atoms, 160 k-points, with a search for the band edges over many further k-points): 9 s on 16 vCPUs (AMD EPYC).", "Together these used 2.4 vCPU-hours."]}}